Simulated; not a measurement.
{"formula": "VMn2NiP2", "space_group": "Pmc2_1", "property": "magnetic moments under pressure", "method": {"name": "r²SCAN, from cells of slightly less and more volume with the shape and atoms relaxed, at 0 K", "program": "dft", "known_error": "In our tests of r²SCAN on three strongly magnetic metals, the net moment's fall with pressure was within 12% of the measured one in two of them, but three times too small in YFe₂, and in 29 crystals whose d ln m/d ln V was 1 or more, another meta-GGA found no magnetic order in half, and typically differed by a factor of two in the rest."}, "notes": ["r²SCAN can give V, Cr or Mn moments that are too large, or that the real metal lacks, and may then make it far too soft. In one test, on ten metals in which a third or more of the atoms were of those elements and had at least 1 μB, three bulk moduli were 24 to 43% below the measured ones, and the rest within 18%.", "The remaining notes are on the crystal's structure and ground state.", "A non-collinear magnetic order, of which none was calculated, may be lower.", "r²SCAN can give a metal moments that are too large, or that the real one lacks, and can choose the wrong order.", "r²SCAN's large moments on Mn made several metals' volumes over 5% too large in our tests."], "caution": "The crystal's structure or ground state is in some doubt; see the notes after the results.", "structure": {"cell": {"a": 3.563, "b": 6.868, "c": 5.994}, "sites": [["V", "2a", 0, 0.0779, 0], ["Mn", "2a", 0, 0.3097, 0.3953], ["Mn", "2b", 0.5, 0.4231, 0.0623], ["Ni", "2b", 0.5, 0.1801, 0.6742], ["P", "2a", 0, 0.3718, 0.7697], ["P", "2b", 0.5, 0.1224, 0.2967]], "relaxed_in": "r²SCAN", "starting_structure": "a calculated one, made by putting other elements into a structure from the Materials Project or the Crystallography Open Database and relaxing it with the learned potential PET-OMat"}, "values": {"log_moment_slope_with_log_volume": 2.14, "hydrostatic_bulk_modulus_GPa": 116}, "ground_state": {"method": "r²SCAN", "program": "dft", "energy_above_hull_meV_per_atom": 16, "magnetic_order": "antiferromagnetic"}, "notes_on_the_results": {"notes": ["With 2% less and more volume (steps of 0.02 in ln V), and the shape and atoms relaxed, in the same magnetic order, the pressure changes by +2.42 and −2.21 GPa, which is a bulk modulus of 116 GPa. Each 1% of volume changes a by 0.28%, b by 0.34% and c by 0.38%.", "The integral of the spin density's size, which is 1.40 μB per atom, changes by −4.47% when squeezed and by +4.09% when stretched, so d ln m/d ln V is 2.14.", "The remaining notes are on the crystal's structure and ground state.", "In its magnetic order, a distortion strains the crystal by up to 0.4% and shifts atoms by up to 0.04 Å, which is averaged out in the structure that is given.", "The ground state's bands, in r²SCAN, touch or overlap only slightly, and that functional can close a real gap."]}, "run_times": {"this_property": ["r²SCAN relaxation in a fixed cell, 7 runs (24 atoms, 300 k-points, spin-polarised): from 94 s (2 steps) to 3.6 min (5 steps) on 16 vCPUs (AMD EPYC), summing to 20 min."]}}